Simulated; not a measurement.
{"formula": "Hg2GeSiP4", "space_group": "I-4", "property": "vacancy", "of": {"defect": "P vacancy", "charge": 0}, "method": {"name": "r²SCAN supercell, relaxed in a fixed cell", "program": "dft", "known_error": "In 25 pure metals the vacancy's energy was 0.3 eV from the measured one on average and up to 1.1 eV off, and five vacancies other than O's in compounds with a gap were 0.2 to 1.1 eV too low; no alloy or metallic compound was checked, and of magnetic compounds only two oxides, whose O vacancies were 0.3 and 0.9 eV too high."}, "notes": ["It is in a supercell of 64 atoms that repeats every 11.4 Å.", "In the compound the chemical potential of P is at most its element's, and wherever it is lower, the vacancy costs less by as much.", "Only the neutral defect was calculated, though in a crystal with a gap a charged one may cost less.", "The values leave out spin–orbit coupling."], "caution": "The crystal's structure or ground state is in some doubt; see the notes after the results.", "values": {"formation_energy_with_its_atom_put_in_its_element_eV": 1.99, "the_same_with_no_atom_moved_eV": 2.7, "element_as": "black P (space group Cmce; measured enthalpies usually start from red P or else from white P, which lies higher)", "change_of_net_moment_muB": null}, "structure": {"cell": {"a": 5.691, "c": 10.748}, "sites": [["Hg", "2a", 0, 0, 0], ["Hg", "2c", 0, 0.5, 0.25], ["Ge", "2b", 0, 0, 0.5], ["Si", "2d", 0, 0.5, 0.75], ["P", "8g", 0.2124, 0.2562, 0.628]], "relaxed_in": "r²SCAN", "starting_structure": "a calculated one from the Open Quantum Materials Database"}, "ground_state": {"method": "r²SCAN", "program": "dft", "energy_above_hull_meV_per_atom": 4, "magnetic_order": "none"}, "notes_on_the_results": {"notes": ["Relaxing moves the nearest atoms: 1 Si by 0.14 Å outwards; 1 Ge by 0.11 Å inwards; 2 Hg by between 1.51 Å inwards and 0.38 Å outwards. The distances that shorten by 0.4 Å or more, to under 3.6 Å, are 1 Hg–Si from 4.02 to 2.66 Å, 1 Ge–Hg from 3.91 to 2.83 Å and 1 Hg–Hg from 3.91 to 3.33 Å.", "It has a moment of 0.66 μB. This cell's electrons don't divide between the spins in whole numbers, as a lone defect's would, so its moment is unsure. The crystal's gap in r²SCAN is 0.99 eV, and the vacancy leaves 1.0 empty states in it, about 0.3 eV above the valence band (from −0.1 to 0.5 eV in this cell). Its filled levels lie in the valence band or near it, so any electrons that it frees lie that low, which doesn't rule out a deep donor.", "A learned potential (PET-OMat) gave DFT its first guess. It also pushed the atoms around this vacancy to look for other minima, and the lowest that it reached in that way led DFT to the form that counts. Such a search can miss a still lower one. Also relaxed: the same site from its first guess, 0.11 eV higher (its largest move is Ge's 0.39 Å).", "The remaining notes are on the crystal's structure and ground state.", "Without spin–orbit coupling, a narrow gap in r²SCAN of a compound of Sb, Te, Hg or Tl can be too wide as well as too narrow."]}, "run_times": {"this_property": ["The learned potential PET-OMat, relaxations of a supercell with a vacancy (63 atoms, 1 defect position): 34 s on 16 vCPUs (AMD EPYC).", "r²SCAN relaxation in a fixed cell, 7 runs (2×2×2 k-mesh): from 48 s (63 atoms, 5 steps) to 85 s (63 atoms, spin-polarised, 2 steps) on 16 vCPUs (Intel Xeon), summing to 7.9 min.", "r²SCAN single point, 9 runs (63 atoms, spin-polarised): from 39 s (2×2×2 k-mesh) to 4.6 min (32 k-points) on 16 vCPUs (Intel Xeon), summing to 17 min.", "r²SCAN single point (8 atoms, 4×4×4 k-mesh): 10 s on 4 vCPUs (Intel Xeon).", "Together these used 6.9 vCPU-hours.", "Its runs, timed or not, include those on the perfect crystal, but not any shared ones behind its element's energy."]}}